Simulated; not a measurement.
{"formula": "Ti2MnAl", "space_group": "P4/mmm", "property": "Bader charges", "method": {"name": "r²SCAN, with Bader's analysis of the density", "program": "our DFT code", "known_error": "In our tests on over 100 crystals, our DFT code's and VASP's mean charges of an element differed by 0.01 e in the median, and by about 0.3 e at most, in perchlorates, where our DFT code's match a calculation with all the electrons."}, "notes": ["A Bader charge is not an oxidation state: in a salt it's usually smaller, and in an alloy it also counts how the atoms share the space.", "Our own script averages the atoms' charges, and gives any maximum of the density on a bond between two like atoms of a non-metal or metalloid to those atoms.", "Electrons between the atoms, as in an electride, count as an atom's unless the density has a maximum there."], "structure": {"cell": {"a": 3.06, "c": 6.18}, "sites": [["Ti", "2g", 0, 0, 0.2245], ["Mn", "1c", 0.5, 0.5, 0], ["Al", "1d", 0.5, 0.5, 0.5]], "relaxed_in": "r²SCAN", "starting_structure": "a calculated one from the Open Quantum Materials Database"}, "values": {"mean_charges_e": {"Ti": 1.06, "Mn": -1.29, "Al": -0.83}, "mean_basin_volumes_Å3": {"Ti": 11.0, "Mn": 17.1, "Al": 18.9}}, "ground_state": {"method": "r²SCAN", "program": "our DFT code", "energy_above_hull_meV_per_atom": 51, "magnetic_order": "none"}, "notes_on_the_results": {"notes": ["The remaining notes are on the crystal's structure and ground state.", "The crystal lies 51 meV per atom above another structure of this formula, one from the Materials Project in space group F-43m."]}, "run_times": {"this_property": ["Our DFT code, r²SCAN single point with Bader charges (4 atoms, 3,584 k-points): 21 s on 4 vCPUs (AMD EPYC)."]}}